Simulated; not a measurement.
{"formula": "Eu(HF2)2", "space_group": "Fddd", "property": "orbital make-up of the electronic states", "method": {"name": "r²SCAN, with Löwdin's projections of the states", "program": "our DFT code", "known_error": "In our tests on 61 crystals, our DFT code and VASP agreed within 0.05 eV on a centre and 1 point on a share nine times in ten, but another choice of orbitals often changes a share by 10 to 60% of itself, and typically moves a centre by 0.1 eV, or by 0.3 for an early metal's d and 0.7 for a metal's p."}, "notes": ["Our DFT code projects the states on free atoms' orbitals, made orthogonal by Löwdin's method, and our own script averages over energy, so counts and shares are approximate.", "A shell's centre is the mean energy of the middle 80% of its filled states, over all its element's atoms, and its marks are the means around their 10% and 90% points. Its count includes its share of the bonds, so a formally empty shell has one too.", "Energies are from the valence-band top, and states are counted down to −12 eV. A shell may have gaps between its marks, so its centre is a mean and needn't be a level. Weight in a distant band can pull a mark far out, and the centre too.", "The shares of the highest filled and the lowest empty state are means over any states that are degenerate with them. Those within 0.3 eV can differ, since a flatter band nearby can outweigh that state.", "The d shell of Eu is wide enough to take in part of the neighbours' states, so its weight in the filled states can be too high.", "These states are calculated without spin–orbit coupling, which would split Eu 4f.", "The remaining notes are on the crystal's structure and ground state.", "r²SCAN can make the volume of a compound of divalent Eu 5% too small.", "Going by its formulas, the lowest mixture of competing phases holds more trivalent Eu than the crystal does. r²SCAN binds that ion too weakly, and so puts the crystal too low against that mixture, by up to about 40 meV per atom.", "r²SCAN puts europium's filled 4f states too high, so the real gap may be much wider than r²SCAN's.", "r²SCAN can choose the wrong magnetic order, or give one to a crystal that really has none."], "caution": "Some of these results are doubtful; see the notes after them.", "values": {"filled_shells": {"Eu 5d": {"electrons_per_atom": 0.5, "centre_eV": -8.42, "lower_mark_eV": -9.0, "upper_mark_eV": -7.2}, "Eu 4f": {"electrons_per_atom": 7.0, "centre_eV": -0.06, "lower_mark_eV": -0.1, "upper_mark_eV": 0.0}, "H 1s": {"electrons_per_atom": 0.1, "centre_eV": -11.94, "lower_mark_eV": -12.0, "upper_mark_eV": -11.6}, "F 2p": {"electrons_per_atom": 5.0, "centre_eV": -8.08, "lower_mark_eV": -9.4, "upper_mark_eV": -7.5}}, "shares_within_0.3_eV_of_the_valence_band_top_percent": {"Eu 4f": 99}, "shares_within_0.3_eV_of_the_conduction_band_bottom_percent": {"H 1s": 10, "F 2p": 1, "Eu 5d": 1, "the rest": 88}, "shares_of_the_highest_filled_state_percent": {"Eu 4f": 98, "F 2p": 1, "Eu 5d": 1}, "shares_of_the_lowest_empty_state_percent": {"H 1s": 9, "Eu 5d": 1, "the rest": 90}, "other_spins_edge_below_the_valence_band_top_eV": 7.3, "other_spins_edge_above_the_conduction_band_bottom_eV": 0.31, "top_and_bottom_have_opposite_spins": false}, "structure": {"origin_choice": 2, "cell": {"a": 5.718, "b": 10.765, "c": 11.269}, "sites": [["Eu", "8a", 0.125, 0.125, 0.125], ["H", "16g", 0.125, 0.125, 0.5027], ["F", "32h", 0.0284, 0.3079, 0.9959]], "relaxed_in": "r²SCAN", "starting_structure": "a calculated one, made by putting other elements into a structure from the Materials Project or the Crystallography Open Database and relaxing it with the learned potential PET-OMat"}, "ground_state": {"method": "r²SCAN", "program": "our DFT code", "energy_above_hull_meV_per_atom": 79, "magnetic_order": "ferromagnetic", "kind_of_order_is_decided_in_this_method": false}, "notes_on_the_results": {"notes": ["What a shell has below the lowest energy that is counted, as in the 2s bands of N, O and F, is left out, so its count can be short. That limit may run through a band here, so the marks and centres of H 1s may depend on it.", "The rest of the states lies in shells that aren't named, such as most elements' outer s, or in no orbital, as between the atoms. At the conduction-band bottom it is so large that the named shells are a poor description. Most metals' empty p shells aren't projected on, so their neighbours' counts and shares take in part of that weight.", "The remaining notes are on the crystal's structure and ground state.", "The magnetic order is undecided, since the lowest states are too close to rank with confidence.", "The gap depends on the order: in r²SCAN and on the same k-points, another state, with opposed spins and no net moment, has a gap that is 0.16 eV wider."]}, "run_times": {"this_property": ["Our DFT code, r²SCAN single point with density of states (14 atoms, 7×7×7 k-mesh, 12×12×12 k-mesh for the density of states, spin-polarised): 82 s on 16 vCPUs (Intel Xeon)."]}}